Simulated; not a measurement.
{"formula": "NiGa2CrO6", "space_group": "C2/c", "property": "plasma frequency and Fermi velocity", "method": {"name": "r²SCAN+U (U = 2.4 eV on Ni and 1 eV on Cr)", "program": "The DFT code and BoltzTraP2 26.3.1", "known_error": "In our tests on 28 metals, its plasma frequencies missed the measured ones by 13% in the median and were mostly too high, most of all in the magnets Fe and FeSn, at 1.7 and 2.6 times the measured."}, "notes": ["BoltzTraP2 interpolated the bands from 775 irreducible k-points. The sums over the Fermi surface are at 300 K, without spin–orbit coupling. The plasma frequency is Drude's, unscreened. All electrons are taken to have one mean free path λ, which isn't calculated. Correlations that make electrons heavier are left out.", "These figures depend on the U, and this method can leave a real Mott insulator metallic.", "These are the figures of the magnetic order that is given, and can change much with that order.", "The remaining notes are on the crystal's structure and ground state.", "r²SCAN+U can choose the wrong magnetic order, or give one to a crystal that really has none."], "caution": "Some of these results are doubtful; see the notes after them.", "values": {"plasma_frequency_eV": 0.23, "rms_fermi_velocity_1e5_m_per_s": 1.03, "resistivity_times_mean_free_path_1e-16_ohm_m2": null, "lowest_plasma_frequency_eV": 0.14, "highest_plasma_frequency_eV": 0.34, "resistivity_times_mean_free_path_along_best_axis_1e-16_ohm_m2": 549, "resistivity_times_mean_free_path_along_worst_axis_1e-16_ohm_m2": null, "spin_polarisation_of_current_percent": 100}, "structure": {"cell": {"a": 9.421, "b": 8.807, "c": 5.117, "beta": 98.77}, "sites": [["Ni", "4e", 0, 0.0847, 0.25], ["Ga", "8f", 0.1889, 0.4047, 0.301], ["Cr", "4e", 0, 0.7371, 0.25], ["O", "8f", 0.1058, 0.2519, 0.088], ["O", "8f", 0.1135, 0.0968, 0.6286], ["O", "8f", 0.1306, 0.4139, 0.6313]], "relaxed_in": "r²SCAN+U (U = 2.4 eV on Ni and 1 eV on Cr)", "starting_structure": "a calculated one from the Alexandria database"}, "ground_state": {"method": "r²SCAN+U", "program": "dft", "energy_above_hull_meV_per_atom": 70, "magnetic_order": "ferromagnetic", "kind_of_order_is_decided_in_this_method": false}, "notes_on_the_results": {"notes": ["The plasma frequency is 0.34 eV at 7° from the normal to the ab plane, 0.17 at 7° from a and 0.14 along b, with a root mean square of 0.23.", "The resistivity times λ is 549 × 10⁻¹⁶ Ω m² at 4° from the normal to the ab plane, 1500 at 4° from a and 2100 along b, with a harmonic mean of 1000. A product of over 999 isn't given as a value, since it is only rough, and the k-mesh's noise can make it far too low.", "The mean plasma frequency is 0.23 eV for the majority spin and 0.00 eV for the minority spin, which add in squares. In these sums the two spins have 0.02 and 0.00 states per eV and atom. With one relaxation time, the current's spin polarisation is 100%, in favour of the majority spin.", "A plasma frequency under 0.2 eV may be mostly the k-mesh's noise.", "In this method it has few carriers, whose number rests on a slight overlap of the bands, so these figures are only rough.", "The remaining notes are on the crystal's structure and ground state.", "The magnetic order is undecided, since the lowest states are too close to rank with confidence.", "The gap depends on the order: in r²SCAN+U and on the same k-points, another state, with opposed spins and no net moment, has a gap of 0.20 eV.", "The crystal comes out as a metal with its U, which suits insulators: a U favours moments, and an order of charges or orbitals that would open a gap can be missed."]}, "run_times": {"this_property": ["r²SCAN+U single point with band energies, 6 runs (20 atoms, 512 k-points, spin-polarised): from 53 s (bands at 115 k-points) to 80 s (bands at 320 k-points) on 16 vCPUs (AMD EPYC), summing to 6.9 min.", "BoltzTraP2, band interpolation and Boltzmann transport, 3 runs (20 atoms, 6 bands): from 3 s (115 irreducible k-points) to 6 s (775 irreducible k-points) on 4 vCPUs (AMD EPYC), summing to 13 s.", "Together these used 1.9 vCPU-hours."]}}